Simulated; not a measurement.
{"formula": "Cs2PtCl6", "space_group": "Fm-3m", "property": "Seebeck coefficient against doping and temperature", "of": {"carriers": "electrons"}, "method": {"name": "Boltzmann equation at a constant relaxation time, on r²SCAN's bands with spin–orbit coupling and without rVV10", "program": "The DFT code and BoltzTraP2 26.3.1", "known_error": "In our only tests with gaps over 1 eV in r²SCAN, on three oxides and TiCoSb, whose gaps reach 2.2 eV, it fell short of all 14 measured coefficients, typically by a third."}, "notes": ["BoltzTraP2 interpolated the bands from 32 k-points that symmetry leaves distinct, and misses further points near the edges by about 1 meV.", "Each mass is that of one parabolic band with as many electrons and the same conductivity or Seebeck coefficient.", "While one sign of carrier conducts, the coefficient depends on how the relaxation time changes with energy, and not on its length. The second set of values has scattering in proportion to the density of states, which in doped crystals missed measurements by more, nearly always falling short, and sometimes had the wrong sign.", "The highest power factor is sought among the dopings of 10¹⁷ to 10²¹ per cm³ that give the coefficient the carriers' own sign, and leave the Fermi level within 0.5 eV of the gap.", "Doping only moves the Fermi level in the static crystal's bands, which is crude at 10²¹ per cm³. Phonon drag and polarons are left out, and whether the crystal can be so doped or so heated isn't calculated.", "The remaining notes are on the crystal's structure and ground state.", "In our tests on compounds of Rh, Ir, Pd, Pt or Au with oxygen or a halogen, the gap in r²SCAN+rVV10 was typically 30 to 50% narrower than HSE06's, which may itself be too wide.", "With spin–orbit coupling a gap in r²SCAN+rVV10 is usually too narrow, so it needn't be nearer the real one than the gap without."], "structure": {"cell": {"a": 10.134}, "sites": [["Cs", "8c", 0.25, 0.25, 0.25], ["Pt", "4a", 0, 0, 0], ["Cl", "24e", 0.2307, 0, 0]], "relaxed_in": "r²SCAN+rVV10", "starting_structure": "a measured one from the Crystallography Open Database"}, "values": {"net_doping_per_cm3": [1e+18, 1e+19, 1e+20, 1e+21], "seebeck_coefficient_microvolt_per_K": {"300 K": [-570, -373, -186, -54], "600 K": [-660, -462, -267, -96], "900 K": [-705, -507, -310, -123]}, "seebeck_coefficient_with_scattering_by_density_of_states_microvolt_per_K": {"300 K": [-514, -317, -136, -15], "600 K": [-602, -404, -211, -53], "900 K": [-653, -455, -259, -84]}, "conductivity_over_relaxation_time_1e18_per_ohm_m_s": {"300 K": [0.03, 0.3, 2.9, 22], "600 K": [0.026, 0.26, 2.5, 20], "900 K": [0.021, 0.21, 2.1, 17]}, "fermi_level_above_the_conduction_band_bottom_eV": {"300 K": [-0.11, -0.05, 0.02, 0.17], "600 K": [-0.27, -0.15, -0.03, 0.15], "900 K": [-0.46, -0.29, -0.1, 0.12]}, "conductivity_mass_in_electron_masses": {"300 K": [0.93, 0.94, 0.96, 1.3], "600 K": [1.1, 1.1, 1.1, 1.4], "900 K": [1.3, 1.3, 1.3, 1.6]}, "seebeck_mass_in_electron_masses": {"300 K": [1.8, 1.8, 1.8, 1.8], "600 K": [1.8, 1.8, 1.8, 1.7], "900 K": [1.7, 1.7, 1.7, 1.6]}, "highest_power_factor_over_relaxation_time_1e10_W_per_m_K2_s": {"300 K": 11, "600 K": 23, "900 K": 30}, "doping_at_that_power_factor_per_cm3": {"300 K": 2e+20, "600 K": 4e+20, "900 K": 5e+20}, "seebeck_coefficient_at_that_power_factor_microvolt_per_K": {"300 K": -142, "600 K": -164, "900 K": -177}, "gap_of_these_bands_eV": 2.04}, "ground_state": {"method": "r²SCAN+rVV10", "program": "dft", "energy_above_hull_meV_per_atom": 0, "magnetic_order": "none"}, "notes_on_the_results": {"notes": ["The bands have a gap of 2.04 eV, against a gap of 2.19 eV without spin–orbit coupling.", "Within 0.3 eV of their bottom, the conduction bands have minima at X (3 valleys). Valleys with a barrier of under 15 meV between them count as one."]}, "run_times": {"this_property": ["r²SCAN single point, 2 runs (9 atoms): 5 s (4×4×4 k-mesh) and 8 s (6×6×6 k-mesh) on 4 vCPUs (AMD EPYC).", "r²SCAN single point with band energies, 2 runs (9 atoms, 4×4×4 k-mesh): 4 s (bands at 3 k-points) and 10 s (bands at 20 k-points) on 4 vCPUs (AMD EPYC).", "r²SCAN+SOC single point with band energies, 2 runs (9 atoms, 4×4×4 k-mesh): 9 s (bands at 16 k-points) and 12 s (bands at 36 k-points) on 16 vCPUs (AMD EPYC).", "BoltzTraP2, band interpolation and Boltzmann transport (9 atoms, 12 bands, 32 irreducible k-points): 6 s on 4 vCPUs (Intel Xeon).", "BoltzTraP2, band interpolation and search for valleys (9 atoms, 12 bands, 32 irreducible k-points): 2 s on 4 vCPUs (Intel Xeon).", "Together these used 7.9 vCPU-minutes."]}}